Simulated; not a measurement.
{"material": "amorphous Nb₇₁Te₂₉ oxide", "nominal_atomic_percent": {"Nb": 21.16, "O": 70.19, "Te": 8.64}, "how_its_cells_were_made": "The learned potential PET-MAD-S 1.6 cooled 6 melts of about 104 atoms (starting temperature 3300 to 3900 K) at 73 to 87 K/ps, with its pressure corrected to DFT's, to 45% of their starting temperature, and then to 300 K in a few ps. VASP, in r²SCAN+rVV10 without spin, then relaxed each glass's atoms and volume at 0 K. Springs kept the hot anions from pairing. So fast a quench leaves more disorder than a real glass has, and the composition may really crystallise or unmix.", "cell": "Number 4 of 6. One cell's values scatter about the glass's.", "atoms_in_the_cell": {"Nb": 22, "O": 73, "Te": 9}, "structure": {"method": "A learned potential's quench, last relaxed in r²SCAN+rVV10 by our DFT code.", "cubic_cell_side_angstrom": 11.73, "positions_angstrom": {"Nb": [[7.78, 4.79, 3.85], [3.06, 5.92, 2.17], [3.45, 1.14, 10.57], [9.6, 3.11, 1.81], [11.61, 4.06, 4.47], [2.36, 2.4, 2.0], [7.65, 0.05, 7.9], [11.62, 5.99, 0.32], [5.66, 7.08, 9.22], [0.45, 7.7, 3.65], [10.43, 9.32, 1.41], [0.63, 10.67, 10.95], [5.99, 10.14, 10.66], [0.17, 2.78, 10.76], [0.11, 6.42, 9.0], [8.73, 3.18, 6.63], [6.62, 0.82, 4.68], [8.93, 5.38, 9.54], [9.1, 0.42, 11.39], [3.43, 0.53, 4.37], [4.18, 3.84, 4.44], [10.69, 0.81, 8.4]], "O": [[1.71, 11.45, 4.38], [7.83, 3.59, 2.16], [7.68, 1.28, 0.55], [8.72, 8.5, 1.42], [10.64, 4.69, 1.18], [10.08, 1.67, 2.76], [6.17, 10.54, 1.04], [4.48, 6.65, 1.4], [11.38, 7.48, 1.45], [11.05, 8.07, 8.43], [8.04, 10.66, 10.97], [9.37, 1.19, 7.07], [6.82, 1.97, 7.63], [3.28, 5.68, 4.16], [2.18, 11.73, 11.37], [4.96, 11.24, 4.39], [10.0, 2.36, 0.03], [6.33, 11.34, 9.05], [1.36, 7.63, 5.36], [7.74, 6.66, 9.16], [2.76, 2.47, 4.11], [7.17, 0.35, 2.98], [10.21, 6.47, 10.65], [1.52, 6.2, 7.86], [1.01, 2.88, 0.65], [7.89, 2.17, 5.08], [0.89, 1.12, 2.33], [3.48, 0.87, 2.41], [7.94, 4.68, 5.74], [7.06, 11.41, 6.13], [6.08, 8.93, 9.15], [7.9, 6.49, 3.46], [10.71, 9.25, 11.12], [11.4, 6.11, 3.9], [2.03, 7.53, 2.7], [3.55, 4.0, 2.28], [0.16, 4.64, 10.36], [5.15, 0.35, 11.11], [1.21, 4.83, 5.68], [9.8, 4.15, 3.64], [3.46, 2.33, 0.28], [2.77, 0.24, 8.85], [1.69, 5.61, 0.9], [0.07, 2.09, 4.87], [10.41, 5.42, 8.3], [10.98, 2.52, 8.9], [6.5, 8.33, 11.47], [6.31, 2.89, 10.37], [9.9, 11.13, 1.13], [3.73, 7.34, 9.71], [5.66, 5.44, 10.39], [7.3, 6.11, 0.88], [8.28, 3.93, 8.36], [3.95, 4.12, 6.18], [4.17, 9.69, 10.93], [11.02, 9.21, 3.26], [1.01, 7.05, 10.6], [5.36, 6.51, 7.63], [8.9, 0.79, 9.49], [5.16, 2.02, 4.55], [4.23, 2.25, 8.92], [0.57, 0.6, 7.41], [8.82, 10.3, 7.91], [1.73, 9.44, 9.98], [0.91, 3.77, 3.03], [1.74, 2.29, 9.93], [8.27, 4.42, 11.09], [5.88, 4.51, 3.86], [3.34, 0.81, 6.3], [10.38, 3.69, 6.2], [11.3, 0.63, 10.66], [11.02, 10.57, 9.11], [0.62, 10.06, 0.95]], "Te": [[6.01, 0.64, 1.35], [6.9, 7.81, 1.52], [2.47, 6.19, 6.09], [2.27, 1.59, 7.64], [6.48, 4.44, 0.03], [2.82, 8.27, 11.04], [11.68, 0.54, 3.82], [9.73, 9.14, 9.34], [5.79, 3.27, 8.6]]}}, "density": {"method": "The volume that VASP's r²SCAN+rVV10 gave after the learned potential's quench.", "known_error": "It was 4% from the measured density (root mean square) in 45 oxide glasses and dense films.", "g_per_cm3": 4.49}, "thermal_conductivity": {"method": "Calculated by the harmonic theory of Allen and Feldman, in r²SCAN+rVV10 without spin, by our plane-wave PAW DFT code. That relaxed the cell's atoms again at its volume, to 0.003 eV/Å, and found its force constants by perturbation theory, at 500 eV and Γ. They were interpolated to 4×4×4 wavevectors, with the long-ranged forces of the Born charges. A mode's diffusivity sums its couplings to the others by the heat flux, and we gave that sum's delta function a Gaussian's standard deviation of 1 meV, which is four spacings of the lower half of the modes. The modes have Bose–Einstein statistics, and the structure is frozen at every temperature. Anharmonicity, the long free paths of sound waves, any electrons' heat and a film's interfaces are left out.", "known_error": "It usually reads low, and it failed its check on films. For about 55 bulk oxide glasses at room temperature, it gave a median 0.8 of the measured value, and 0.65 to 1.1 for eight in ten. About a quarter of those were measured as diffusivities, which we multiplied by our own heat capacities. For 19 oxide and nitride films the median was 0.8 too, but that range was 0.5 to 1.6, and it predicted the changes between one laboratory's films no better than assuming none. In–Zn and In–Ga–Zn oxides read 0.45 to 0.75, and no oxide of Hf or Zr could be checked. Other temperatures are nearly unchecked, and the cold values can be much lower still, as Si₃N₄'s was at 100 K.", "at_300_k_w_per_m_k": 0.588, "along_x_y_and_z_at_300_k_w_per_m_k": [0.672, 0.537, 0.556], "by_temperature_w_per_m_k": {"100 K": 0.297, "150 K": 0.407, "200 K": 0.486, "250 K": 0.544, "300 K": 0.588, "400 K": 0.646, "500 K": 0.68, "600 K": 0.702}}, "dielectric_response": {"method": "Perturbation theory in r²SCAN+rVV10 by our DFT code, on a shifted 2×2×2 mesh, with the ions' part from the harmonic modes at Γ. One soft mode can dominate that part in a cell.", "known_error": "These weren't themselves checked against measurements. In 356 oxide cells both constants were a median 2% above those of a method in VASP, whose static constant erred by about 25% against measured oxides. That one was 1.6 to 1.8 times too high for five of nine films with much La or Zr, and only 0.4 to 0.6 of the four highest measured constants, those of Nb₂O₅, SrTa₂O₆, LaLuO₃ and a bismuth borate.", "electronic_dielectric_constant": 4.29, "static_dielectric_constant": 26.2, "mean_born_charges_e": {"Nb": 5.95, "O": -2.37, "Te": 4.7}}, "run_times": ["r²SCAN+rVV10 relaxation, perturbation theory with a field and Allen–Feldman sums in our DFT code (104 atoms): 845 s on 16 vCPUs (AMD EPYC)."]}